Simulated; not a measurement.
{"formula": "LaPdAg4", "space_group": "F-43m", "property": "orbital make-up of the electronic states", "method": {"name": "r²SCAN, with Löwdin's projections of the states", "program": "our DFT code", "known_error": "In our tests on 61 crystals, our DFT code and VASP agreed within 0.05 eV on a centre and 1 point on a share nine times in ten, but another choice of orbitals often changes a share by 10 to 60% of itself, and typically moves a centre by 0.1 eV, or by 0.3 for an early metal's d and 0.7 for a metal's p."}, "notes": ["Our DFT code projects the states on free atoms' orbitals, made orthogonal by Löwdin's method, and our own script averages over energy, so counts and shares are approximate.", "A shell's centre is the mean energy of the middle 80% of its filled states, over all its element's atoms, and its marks are the means around their 10% and 90% points. Its count includes its share of the bonds, so a formally empty shell has one too.", "Energies are from the Fermi level, and states are counted down to −12 eV, or −17 for La 5d. A shell may have gaps between its marks, so its centre is a mean and needn't be a level. Weight in a distant band can pull a mark far out, and the centre too.", "Densities of states are of both spins, and are converged to about 5%, except beside narrow peaks and in dips. Those at the Fermi level are averaged over about 0.1 eV, so beside a steep edge they take in its tail.", "The d shell of La is wide enough to take in part of the neighbours' states, so its weight in the filled states and at the Fermi level can be too high.", "The f shell of La is empty in the free atom, so its count is mixed in from other states, and its weight in the filled states and at the Fermi level depends much on the projection."], "caution": "Some of these results are doubtful; see the notes after them.", "structure": {"cell": {"a": 7.807}, "sites": [["La", "4a", 0, 0, 0], ["Pd", "4c", 0.25, 0.25, 0.25], ["Ag", "16e", 0.6241, 0.6241, 0.6241]], "relaxed_in": "r²SCAN", "starting_structure": "a calculated one from the Alexandria database"}, "values": {"filled_shells": {"La 5d": {"electrons_per_atom": 2.4, "centre_eV": -2.46, "lower_mark_eV": -5.7, "upper_mark_eV": -0.2}, "La 4f": {"electrons_per_atom": 0.2, "centre_eV": -2.57, "lower_mark_eV": -5.7, "upper_mark_eV": -0.2}, "Pd 4d": {"electrons_per_atom": 9.5, "centre_eV": -2.09, "lower_mark_eV": -3.2, "upper_mark_eV": -1.6}, "Ag 4d": {"electrons_per_atom": 9.8, "centre_eV": -5.14, "lower_mark_eV": -6.4, "upper_mark_eV": -3.9}}, "states_at_the_fermi_level_per_eV_per_atom": 0.68, "mean_states_per_eV_per_atom_in_ranges_from_the_fermi_level": {"−1.5 to 0 eV": 0.36, "−0.3 to 0 eV": 0.47, "0 to 0.3 eV": 0.59, "0 to 1.5 eV": 0.34}, "shares_at_the_fermi_level_percent": {"La 5d": 45, "Ag 4d": 8, "Pd 4d": 3, "La 4f": 3, "the rest": 40}, "states_at_the_fermi_level_per_eV_per_atom_of_its_element": {"La 5d": 1.84, "La 4f": 0.11, "Pd 4d": 0.13, "Ag 4d": 0.085}}, "ground_state": {"method": "r²SCAN", "program": "our DFT code", "energy_above_hull_meV_per_atom": 70, "magnetic_order": "none"}, "notes_on_the_results": {"notes": ["Within 1.5 eV of the Fermi level the density of states, per eV and atom and averaged over about 0.1 eV, is highest (0.74) at +0.05 eV. It stays above half of that from −0.23 to +0.23 eV. Within 1.5 eV of the Fermi level it is lowest (0.019) at +1.30 eV.", "The rest of the states lies in shells that aren't named, such as most elements' outer s, or in no orbital, as between the atoms. At the Fermi level it is so large that the named shells are a poor description. Most metals' empty p shells aren't projected on, so their neighbours' counts and shares take in part of that weight."]}, "run_times": {"this_property": ["Our DFT code, r²SCAN single point with density of states (6 atoms, 8×8×8 k-mesh, 15×15×15 k-mesh for the density of states): 37 s on 4 vCPUs (AMD EPYC)."]}}